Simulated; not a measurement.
{"formula": "Sr3AlGe2", "space_group": "Pnma", "property": "electric field gradients and quadrupole couplings", "method": {"name": "r²SCAN", "program": "dft", "known_error": "In our tests on 74 crystals, none a known magnet or with a U, 83 quadrupole couplings lay typically 10% from the measured ones, but small ones can be far off, and in four salts with nearly degenerate d orbitals Fe's Mössbauer splittings were mostly 1.6 to 3 times too large."}, "notes": ["The gradients are for atoms at rest. Vzz is the tensor's principal value of largest size. A coupling is the size of eQVzz/h, for the isotope's tabulated quadrupole moment Q (Stone, IAEA, INDC(NDS)-0833, 2021). A site's number counts its element's sites in the structure's order.", "The gradients are those of the magnetic state, whose order, uneven filling of the orbitals or slight distortion can give a site a gradient or an asymmetry that the structure's symmetry forbids. Where it makes a site's atoms differ, the largest is given. An NQR line leaves out the hyperfine field of that order, which would split it."], "caution": "Some of these results are doubtful; see the notes after them.", "structure": {"cell": {"a": 12.497, "b": 4.444, "c": 13.143}, "sites": [["Sr", "4c", 0.0734, 0.25, 0.1136], ["Sr", "4c", 0.1874, 0.25, 0.8035], ["Sr", "4c", 0.3746, 0.25, 0.0559], ["Al", "4c", 0.1401, 0.25, 0.3594], ["Ge", "4c", 0.303, 0.25, 0.4794], ["Ge", "4c", 0.4614, 0.25, 0.8193]], "relaxed_in": "r²SCAN", "starting_structure": "a calculated one from the Alexandria database"}, "values": {"sites": {"Sr1": {"Vzz_1e21_V_per_m2": -2.58, "asymmetry": 0.8, "isotope": "87Sr", "quadrupole_coupling_size_MHz": 19.0, "highest_NQR_line_MHz": 3.0}, "Sr2": {"Vzz_1e21_V_per_m2": 3.8, "asymmetry": 0.43, "isotope": "87Sr", "quadrupole_coupling_size_MHz": 28.0, "highest_NQR_line_MHz": 4.6}, "Sr3": {"Vzz_1e21_V_per_m2": 5.51, "asymmetry": 0.31, "isotope": "87Sr", "quadrupole_coupling_size_MHz": 40.7, "highest_NQR_line_MHz": 6.72}, "Al": {"Vzz_1e21_V_per_m2": 0.97, "asymmetry": 0.06, "Vzz_axis": "at 90° to its shortest bond (to Ge)", "isotope": "27Al", "quadrupole_coupling_size_MHz": 3.45, "highest_NQR_line_MHz": 1.04}, "Ge1": {"Vzz_1e21_V_per_m2": -9.86, "asymmetry": 0.27, "isotope": "73Ge", "quadrupole_coupling_size_MHz": 46.7, "highest_NQR_line_MHz": 7.74}, "Ge2": {"Vzz_1e21_V_per_m2": 5.96, "asymmetry": 0.38, "isotope": "73Ge", "quadrupole_coupling_size_MHz": 28.2, "highest_NQR_line_MHz": 4.65}}}, "ground_state": {"method": "r²SCAN", "program": "dft", "energy_above_hull_meV_per_atom": 44, "magnetic_order": "antiferromagnetic"}, "notes_on_the_results": {"notes": ["Among the atoms of Al, Vzz lies along 2 different directions.", "By Löwdin's projections, Al's p orbital along the axis of Vzz holds 0.79 electrons, and the two across it 0.67 each on average. These counts move charge from anions to cations, so they compare only between sites with like neighbours, and to about 0.03 electron. In our tests an imbalance of under 0.2 electron followed the gradient poorly.", "At Sr1, Sr2, Sr3, Ge1 and Ge2, a coarser mesh of k-points may change the gradient by up to a quarter, or by 0.04 × 10²¹ V/m² where it is small.", "Where the asymmetry is near 1, Vzz's sign and axis say little.", "The remaining notes are on the crystal's structure and ground state.", "Each spin is spread over several atoms or lies between them. The spin density's absolute value adds up to 0.69 μB per formula unit, and the moments within atomic spheres, without their signs, to 0.10. The state that counts as parallel spins has a net moment of 0.46 μB per formula unit. DFT often gives a metal weak moments that the real one lacks, so this one's may not be real.", "Another opposed order of its spins, which wasn't relaxed, may lie as low, and would have somewhat different moments and bands."]}, "run_times": {"this_property": ["r²SCAN single point with electric field gradients, 2 runs (48 atoms, spin-polarised): 5.7 min (54 k-points) and 7.9 min (72 k-points) on 16 vCPUs (Intel Xeon).", "r²SCAN single point (48 atoms, 72 k-points, spin-polarised): 6.3 min on 16 vCPUs (Intel Xeon).", "Together these used 5.3 vCPU-hours."]}}